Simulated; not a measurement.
{"material": "amorphous Ba₂Y₂O₅ on InP", "family": "amorphous insulators on silicon, germanium and other cubic channels", "design": {"channel": "InP", "host": "Y", "guest": "Ba", "share": 0.5, "nitrogen": 0}, "what": "band alignment of amorphous Ba₂Y₂O₅ and InP(001), as the mean of 10 stacks", "method": "A stack is periodic, with two abrupt interfaces on InP(001), and has no native oxide, interlayer, hydrogen or fixed charge. Both of the channel's faces end in In. The insulator has just enough extra anions to take the electrons of the faces' cut bonds. The insulator was melted and quenched between the faces by the learned potential PET-MAD, with every mass set to 25 u, under restraints that keep the channel whole, its back bonds free of anions, the anions apart and the film unpolarised. Then r²SCAN relaxed it for up to about eight steps at one k-point, with the channel's inner planes held, and lined up the two sides by the potentials at their atoms. The insulator's edges are medians over 6 cells of the glass alone, which PET-MAD quenched and r²SCAN relaxed. They are from PBE0 with 1/ε∞ of exact exchange, in one snapshot of PET-MAD's zero-point and 300 K vibrations. The channel's edges are HSE06's at r²SCAN's lattice, with the valence edge raised as spin–orbit coupling raises r²SCAN's. The code is our DFT code, but for the channel's lattice and spin–orbit shift and the glass's ε∞, which are VASP's. The optical permittivity is from r²SCAN in VASP.", "check_against_measurements": {"summary": "This method failed its check, against internal photoemission from one group on 12 channels and photoemission from seven groups on silicon. Between channels, a change in the insulator's conduction edge over the channel's valence edge was 0.68 eV off (root mean square), where 0.5 was allowed and predicting no change gives 0.70. A change of insulator was 0.69 eV off for electrons, against 0.64, and 0.87 for holes, against 0.92. Without silica, both were about twice as far off as predicting no change. Against internal photoemission, the conduction edges of insulators other than silica lay 0.5 eV too low on silicon, on average, and 0.5 eV too high on germanium. Barriers for holes were 0.7 eV too high on average, and Al₂O₃'s and HfO₂'s on silicon 0.9 to 2.3 eV too high. Nine of the alloy channels weren't compared, SiGe among them. The channel's gap, which the barrier for electrons subtracts, is unchecked, as are the density, the permittivity and the bonds.", "properties": {}}, "caveats": ["The potential feels no long-range field, and it sets where the ions near the interface end up, and so the interface's dipole. Melting eight pairs again in r²SCAN moved their mean barriers by up to 0.7 eV, and the standard errors leave that out.", "A stack has a gap if r²SCAN gives it over 0.3 eV at its one k-point. The others are averaged in, and the mean is unsound if they are the majority.", "By our own rule, a cell is partly crystallised if its cations' strongest Bragg peak is over half a perfect crystal's. Glassy ones have 0.15 to 0.4 of it, and some lie between.", "The hybrid's gaps of these glasses can miss those of real films by about 2 eV either way. Silica's is 9.9 eV against a measured 8.9 (Afanas'ev and Stesmans, 2000)."], "percent_of_stacks_with_a_gap": 100.0, "channel_gap_ev": 1.329, "values": {"electron_barrier_ev": 1.801, "hole_barrier_ev": 1.383, "insulator_gap_ev": 4.513, "density_g_cm3": 4.916, "optical_permittivity": 3.53}, "standard_errors_of_sampling": {"electron_barrier_ev": 0.165, "hole_barrier_ev": 0.12, "insulator_gap_ev": 0.163, "density_g_cm3": 0.085, "optical_permittivity": 0.06}, "standard_deviation_between_stacks_ev": 0.338, "with_the_glass_edges_from": {"r2scan": {"electron_barrier_ev": 1.3, "hole_barrier_ev": 0.236}, "hse06": {"electron_barrier_ev": 1.478, "hole_barrier_ev": 0.934}, "dielectric_dependent_pbe0_at_rest": {"electron_barrier_ev": 1.897, "hole_barrier_ev": 1.522}}, "partly_crystallised_but_counted_with_the_rest": {"stacks": "0 of 10", "cells_of_the_glass": "0 of 6"}, "definitions": "The barrier for holes is the channel's valence edge less the insulator's, and that for electrons is the insulator's conduction edge less the channel's. By our own rule, the glass's valence edge passes over one filled level for every 20 anions, which in oxides usually puts it 0.2 to 0.7 eV under the highest, and with nitrogen can put it further. Its conduction edge passes over up to as many empty levels that are spread over fewer than ten atoms.", "run_times": ["r²SCAN and HSE06 on the channel's crystal in our DFT code (8 atoms): 28 s on 16 vCPUs (AMD EPYC).", "melt, quench and vibrations of the glass with PET-MAD, 6 runs (90 atoms): 1,698 to 1,797 s each on 4 vCPUs (AMD EPYC).", "r²SCAN relaxation of the glass in our DFT code, 6 runs (90 atoms): 256 to 792 s each on 16 vCPUs (AMD EPYC, Intel Xeon).", "levels of the glass in our DFT code, once with HSE06 and twice with dielectric-dependent PBE0, 6 runs (90 atoms): 210 to 489 s each on 16 vCPUs (AMD EPYC).", "melt and quench of the insulator on the channel with PET-MAD, 10 runs (226 atoms): 480 to 1,167 s each on 16 vCPUs (AMD EPYC, Intel Xeon).", "r²SCAN relaxation of the stack in our DFT code, 10 runs (226 atoms): 223 to 738 s each on 16 vCPUs (AMD EPYC, Intel Xeon)."]}